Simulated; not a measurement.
{"formula": "NaTlSn2F6", "space_group": "R3", "property": "spin–orbit splittings at the band edges", "method": {"name": "r²SCAN with spin–orbit coupling", "program": "dft", "known_error": "In our tests on 11 semiconductors with no atom heavier than tellurium, r²SCAN's split-off energies were typically 5% under the measured ones (in Carrier and Wei, arXiv:cond-mat/0403409), while its gaps are usually too narrow, and its spin splittings have had only one test against measurement (Sakano et al., arXiv:1205.3005)."}, "notes": ["The bands, and so the gap, were made self-consistent with spin–orbit coupling, with no atom moved.", "Coordinates of k are in the reciprocal axes of the conventional cell.", "The remaining notes are on the crystal's structure and ground state.", "Without spin–orbit coupling, the gap in r²SCAN+rVV10 of a halide of Tl or Pb is typically about 10% too narrow.", "With spin–orbit coupling a gap in r²SCAN+rVV10 is usually too narrow, so it needn't be nearer the real one than the gap without."], "values": {"r²SCAN_gap_without_the_coupling_eV": 3.51, "r²SCAN_gap_with_the_coupling_eV": 3.3, "valence_top_at": "Γ", "conduction_bottom_at": "near k = (0.29, 0.39, 0.53)", "valence_spin_splitting_meV": 0, "valence_spin_splitting_coefficient_α_eV_Å": "under 0.05", "conduction_spin_splitting_meV": 200}, "structure": {"cell": {"a": 6.191, "c": 17.25}, "sites": [["Na", "3a", 0, 0, 0], ["Tl", "3a", 0, 0, 0.4191], ["Sn", "3a", 0, 0, 0.2031], ["Sn", "3a", 0, 0, 0.6544], ["F", "9b", 0.0401, 0.4578, 0.3953], ["F", "9b", 0.1295, 0.7511, 0.9453]], "relaxed_in": "r²SCAN+rVV10", "starting_structure": "a calculated one from the Alexandria database"}, "ground_state": {"method": "r²SCAN+rVV10", "program": "dft", "energy_above_hull_meV_per_atom": 48, "magnetic_order": "none"}, "notes_on_the_results": {"notes": ["Without the coupling, neither edge is a threefold level that lies clear of the other bands, so no split-off energy is given.", "Spins at the valence edge: the band's two branches lie within 1 meV of each other. Near Γ they have no splitting that is linear in k, or one with a coefficient under 0.05 eV Å. The fit gives about 0.046, which is too small to be resolved here.", "Spins at the conduction edge: the band's two branches lie 197 meV apart. The edge is a valley away from the k-points at which time reversal makes them meet, so it has no linear coefficient. Of such points the band comes nearest to the edge at the zone-boundary point k = (0, 0.5, 1), 258 meV higher, near which its branches part by 2αk, with α of 1.06 eV Å roughly along [1 0 0], 0.45 roughly along [1 2 0], and 0.20 at right angles to both."]}, "run_times": {"this_property": ["r²SCAN single point, 2 runs (10 atoms): 8 s (4×4×4 k-mesh) and 18 s (6×6×6 k-mesh) on 4 vCPUs (Intel Xeon).", "r²SCAN single point with band energies, 3 runs (10 atoms, 4×4×4 k-mesh): from 15 s (bands at 33 k-points) to 22 s (bands at 69 k-points) on 4 vCPUs (Intel Xeon), summing to 52 s.", "r²SCAN+SOC single point with band energies (10 atoms, 4×4×4 k-mesh, with a search for the band edges over many further k-points): 20 s on 16 vCPUs (Intel Xeon).", "Together these used 11 vCPU-minutes."]}}